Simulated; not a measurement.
{"formula": "CaY2Rh3", "space_group": "P4/mmm", "property": "plasma frequency and Fermi velocity", "method": {"name": "r²SCAN", "program": "The DFT code and BoltzTraP2 26.3.1", "known_error": "In our tests on 28 metals, its plasma frequencies missed the measured ones by 13% in the median and were mostly too high, most of all in the magnets Fe and FeSn, at 1.7 and 2.6 times the measured."}, "notes": ["BoltzTraP2 interpolated the bands from 1050 irreducible k-points. The sums over the Fermi surface are at 300 K, without spin–orbit coupling. The plasma frequency is Drude's, unscreened. All electrons are taken to have one mean free path λ, which isn't calculated. Correlations that make electrons heavier are left out."], "structure": {"cell": {"a": 3.412, "c": 10.257}, "sites": [["Ca", "1a", 0, 0, 0], ["Y", "2g", 0, 0, 0.3321], ["Rh", "1d", 0.5, 0.5, 0.5], ["Rh", "2h", 0.5, 0.5, 0.1791]], "relaxed_in": "r²SCAN", "starting_structure": "a calculated one from the Open Quantum Materials Database"}, "values": {"plasma_frequency_eV": 5.51, "rms_fermi_velocity_1e5_m_per_s": 7.97, "resistivity_times_mean_free_path_1e-16_ohm_m2": 13.5, "lowest_plasma_frequency_eV": 5.42, "highest_plasma_frequency_eV": 5.67, "resistivity_times_mean_free_path_along_best_axis_1e-16_ohm_m2": 13.3, "resistivity_times_mean_free_path_along_worst_axis_1e-16_ohm_m2": 13.5}, "ground_state": {"method": "r²SCAN", "program": "dft", "energy_above_hull_meV_per_atom": 5, "magnetic_order": "none"}, "notes_on_the_results": {"notes": ["The plasma frequency is 5.42 eV in the ab plane and 5.67 along c, with a root mean square of 5.51. On their own k-mesh, these sums have 0.36 states per eV and atom at the Fermi level.", "The resistivity times λ is 13.5 × 10⁻¹⁶ Ω m² in the ab plane and 13.3 along c, with a harmonic mean of 13.5."]}, "run_times": {"this_property": ["r²SCAN single point with band energies, 2 runs (6 atoms, 384 k-points): 14 s (bands at 72 k-points) and 17 s (bands at 180 k-points) on 4 vCPUs (AMD EPYC).", "r²SCAN single point with band energies, 5 runs (6 atoms, 384 k-points): from 8 s (bands at 424 k-points) to 23 s (bands at 1,050 k-points) on 16 vCPUs (AMD EPYC), summing to 62 s.", "BoltzTraP2, band interpolation and Boltzmann transport, 4 runs (6 atoms): from 15 s (8 bands, 72 irreducible k-points) to 30 s (9 bands, 1,050 irreducible k-points) on 4 vCPUs (AMD EPYC), summing to 83 s.", "Together these used 24 vCPU-minutes."]}}